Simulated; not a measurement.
{"formula": "Nb4FeSi", "space_group": "I422", "property": "relaxed structure and formation energy", "method": {"name": "r²SCAN", "program": "dft", "known_error": "On magnetic metals in our tests, it missed measured formation enthalpies by 0.08 eV per atom and volumes by 2% on average. Its competing phases and elements may have used any of our builds. Put on one zero, their energies agreed within 0.13 meV per atom in nine of ten, but about one magnetic run in fifty ended in another state."}, "notes": ["A learned potential took the relaxation's first steps, and DFT finished it. No distortion of lower symmetry was looked for, except any that an order of spins or orbitals brings, so the crystal may be unstable against one.", "The hull is built from a list of measured and predicted phases of these elements, in the same method. Most of those were relaxed by a learned potential and then loosely by DFT, which in a few left the potential's cell as it was.", "In our tests the cohesive energies of 22 transition metals missed by 0.4 eV per atom on average, and a compound carries its elements' errors in proportion.", "The states at the Fermi level are averaged over about 0.1 eV.", "The formation energy is relative to bcc Nb, ferromagnetic bcc Fe and diamond Si.", "r²SCAN puts the magnetic metals Cr, Fe and Co too low in energy beside many of their compounds, so one that has been made can seem unstable, most of all where that element is among its competing phases. In our tests, the formation energies of CoSb, Co₂P, Zr₂Co, HfCo₂, FeGe, FeSi and Cr₃Si lay about 0.1 to 0.2 eV per atom above measured ones, but those of Pt's alloys with Cr or Fe (CrPt₃, FePt, FePt₃ and Fe₃Pt) lay about as far below.", "r²SCAN can give a metal moments that are too large, or that the real one lacks, and can choose the wrong order."], "structure": {"cell": {"a": 6.18, "c": 5.079}, "sites": [["Nb", "8j", 0.3386, 0.8386, 0.25], ["Fe", "2a", 0, 0, 0], ["Si", "2b", 0, 0, 0.5]], "relaxed_in": "r²SCAN", "before_relaxation": {"source": "a calculated one from the Alexandria database", "space_group": "I422", "cell": {"a": 6.197, "c": 5.046}, "sites": [["Nb", "8j", 0.3392, 0.8392, 0.25], ["Fe", "2a", 0, 0, 0], ["Si", "2b", 0, 0, 0.5]]}}, "values": {"formation_energy_eV_per_atom": -0.321, "energy_above_hull_meV_per_atom": 18, "cohesive_energy_eV_per_atom": 6.16, "band_gap_eV": 0.0, "states_at_fermi_level_per_eV_per_atom": 0.77, "unenhanced_sommerfeld_coefficient_mJ_per_K2_per_mol_of_atoms": 1.82, "density_g_per_cm3": 7.8, "volume_Å3_per_atom": 16.16, "magnetic_order": "antiferromagnetic", "kind_of_order_is_decided_in_this_method": true, "net_moment_μB_per_formula_unit": 0.0, "dimensions_of_bonding": 3, "is_polar": false, "nearest_neighbours_Å": {"Fe–Si": 2.54, "Nb–Si": 2.64}, "neighbours": {"Nb": "2 Si at 2.64 Å, 2 Fe at 2.64 Å and 11 Nb at 2.82 to 3.28 Å", "Fe": "2 Si at 2.54 Å and 8 Nb at 2.64 Å", "Si": "2 Fe at 2.54 Å and 8 Nb at 2.64 Å"}, "lowest_mixture_of_other_formulas": [{"formula": "Nb5Si3", "space_group": "I4/mcm", "share_of_atoms": 0.444, "formation_energy_eV_per_atom": -0.738, "structure_is_from": "the Materials Project"}, {"formula": "Nb6Fe7", "space_group": "R-3m", "share_of_atoms": 0.309, "formation_energy_eV_per_atom": -0.033, "structure_is_from": "the Materials Project"}, {"formula": "Nb", "share_of_atoms": 0.246}], "energy_above_that_mixture_meV_per_atom": 18}, "notes_on_the_results": {"notes": ["Learned potentials relaxed some other structures of this formula and put them higher, and DFT didn't calculate them. The nearest is in space group P4/mcc, and is estimated to lie about 65 meV per atom higher.", "The relaxed crystal is itself among the listed phases, one from Alexandria."]}, "run_times": {"relaxation_and_ground_state": ["The learned potential PET-OMat, first guess at the structure, which DFT may not use (6 atoms): 8 s on 4 vCPUs (AMD EPYC).", "r²SCAN single point, 8 runs: from 8 s (6 atoms, 96 k-points, spin-polarised) to 34 s (12 atoms, 180 k-points, spin-polarised, light settings) on 4 vCPUs (AMD EPYC), summing to 2.6 min.", "r²SCAN single point, 7 runs (spin-polarised): from 13 s (12 atoms, 256 k-points, light settings) to 42 s (24 atoms, 256 k-points) on 16 vCPUs (AMD EPYC), summing to 2.7 min.", "r²SCAN relaxation (6 atoms, 360 k-points, spin-polarised, 5 steps): 29 s on 4 vCPUs (AMD EPYC).", "r²SCAN relaxation, 2 runs (spin-polarised, 5 steps): 32 s (12 atoms, 180 k-points) and 40 s (24 atoms, 5×5×5 k-mesh) on 16 vCPUs (AMD EPYC).", "r²SCAN single point with band energies (24 atoms, 256 k-points, bands at 66 k-points, spin-polarised): 75 s on 16 vCPUs (AMD EPYC).", "Together these used 96 vCPU-minutes."]}}